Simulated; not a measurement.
{"formula": "Th(AsO4)F", "space_group": "C2/m", "property": "effective masses", "method": {"name": "r²SCAN without spin–orbit coupling or phonons, as the bare bands' conductivity masses, averaged over each edge's carriers at 300 K", "program": "The DFT code and BoltzTraP2 26.3.1"}, "notes": ["A carrier's mass is the harmonic mean over directions.", "The distance to the next band is the least at one k-point, among the states within 0.1 eV of the edge.", "In reality an actinide's 5f bands are much changed by spin–orbit coupling and by correlation, which are left out, so the figures for any edge that is made of them are only a rough guide.", "The remaining notes are on the crystal's structure and ground state.", "The gap in r²SCAN is typically 20 to 30% too narrow, by our tests."], "caution": "Some of these results are doubtful; see the notes after them.", "structure": {"cell": {"a": 9.457, "b": 7.284, "c": 6.845, "beta": 106.53}, "sites": [["Th", "4i", 0.2185, 0, 0.1325], ["As", "4i", 0.3495, 0, 0.7198], ["O", "4i", 0.2488, 0, 0.4779], ["O", "4i", 0.47, 0, 0.2523], ["O", "8j", 0.1968, 0.3225, 0.1474], ["F", "4i", 0.0218, 0, 0.8296]], "relaxed_in": "r²SCAN", "starting_structure": "a calculated one from the Alexandria database"}, "values": {"electron_mass_mₑ": 1.4, "electron_masses_by_direction_mₑ": {"along b": 1.2, "normal to the ab plane": 1.2, "along a": 1.9}, "electron_density_of_states_mass_mₑ": 1.3, "effective_density_of_conduction_states_at_300_K_per_cm3": 3.5e+19, "conduction_bottom_at": "Γ", "distance_to_the_next_conduction_band_eV": 0.64, "hole_mass_mₑ": 3.6, "hole_masses_by_direction_mₑ": {"at 14° from the normal to the ab plane": 1.8, "at 14° from a": 4.6, "along b": 12}, "hole_density_of_states_mass_mₑ": 4.3, "effective_density_of_valence_states_at_300_K_per_cm3": 2.2e+20, "valence_top_at": "Γ", "distance_to_the_next_valence_band_eV": 0.17}, "ground_state": {"method": "r²SCAN", "program": "dft", "energy_above_hull_meV_per_atom": 0, "magnetic_order": "none"}, "notes_on_the_results": {"on_the_method": {"known_error": "We have no test on bands as narrow as its holes', whose masses depend strongly on the functional, and whose real carriers often hop as small polarons."}}, "run_times": {"this_property": ["r²SCAN single point with band energies, 5 runs (14 atoms, 48 k-points): from 8 s (bands at 72 k-points) to 34 s (bands at 320 k-points) on 16 vCPUs, summing to 70 s.", "BoltzTraP2, band interpolation and Boltzmann transport (14 atoms, 5 bands, 433 irreducible k-points): 7 s on 4 vCPUs (AMD EPYC).", "Together these used 19 vCPU-minutes."]}}